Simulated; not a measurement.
{"material": "amorphous Ge₂₃Si₆Se₇₁", "nominal_atomic_percent": {"Ge": 23.0, "Se": 71.0, "Si": 6.0}, "how_its_cells_were_made": "A learned potential (a NEP) cooled 6 melts of about 100 atoms (starting temperature 1200 K) at 0.7 K/ps, under 0.3 GPa, and another, PET-MAD, annealed them. VASP, in r²SCAN+rVV10 without spin, then relaxed each glass's atoms and volume at 0 K. The melts were cooled under a load, which was chosen to bring six trial glasses near their measured densities. So fast a quench leaves more disorder than a real glass has, and the composition may really crystallise or unmix.", "cell": "Number 2 of 6. One cell's values scatter about the glass's.", "atoms_in_the_cell": {"Ge": 23, "Se": 71, "Si": 6}, "structure": {"method": "A learned potential's quench, last relaxed in r²SCAN+rVV10 by our DFT code.", "cubic_cell_side_angstrom": 14.433, "positions_angstrom": {"Ge": [[3.56, 9.23, 12.62], [3.94, 8.98, 6.5], [7.93, 11.23, 7.52], [7.25, 2.85, 8.64], [1.63, 9.13, 9.3], [1.06, 2.47, 5.65], [8.28, 4.3, 3.0], [14.31, 0.75, 12.97], [9.49, 11.46, 13.57], [4.9, 4.83, 4.13], [9.21, 13.48, 2.05], [14.22, 14.24, 9.6], [9.57, 2.62, 5.98], [6.05, 1.33, 11.04], [10.47, 9.15, 8.62], [12.48, 0.89, 7.25], [4.1, 13.27, 3.03], [13.29, 5.05, 0.4], [7.15, 12.5, 4.84], [2.88, 14.1, 11.62], [2.59, 6.07, 6.58], [12.95, 8.74, 4.12], [12.12, 11.21, 2.53]], "Se": [[5.1, 5.46, 0.3], [5.75, 2.29, 13.17], [14.28, 7.96, 10.13], [13.05, 7.72, 6.28], [10.24, 13.7, 13.13], [7.87, 8.1, 0.35], [13.43, 13.2, 7.62], [1.29, 4.57, 4.45], [7.76, 0.02, 3.67], [8.31, 1.46, 10.25], [6.23, 8.48, 6.34], [13.49, 13.32, 11.65], [11.42, 10.06, 13.5], [1.09, 10.5, 7.43], [3.64, 4.6, 11.31], [2.12, 12.13, 2.39], [1.16, 4.74, 14.41], [3.44, 7.64, 8.47], [5.21, 13.58, 11.44], [11.27, 13.32, 3.21], [8.91, 0.49, 0.2], [10.24, 8.07, 10.73], [3.28, 11.2, 6.89], [1.7, 6.41, 11.06], [13.02, 6.81, 13.26], [1.91, 8.46, 14.16], [4.57, 4.73, 6.47], [10.93, 9.19, 2.94], [12.67, 5.64, 2.62], [2.85, 10.55, 10.74], [12.07, 3.02, 0.34], [6.24, 3.11, 3.2], [13.05, 1.91, 9.31], [10.09, 2.94, 3.68], [1.76, 2.93, 7.87], [7.26, 2.46, 6.31], [7.97, 10.52, 11.98], [2.55, 7.81, 4.95], [12.93, 11.36, 0.28], [7.49, 5.4, 12.12], [2.98, 4.19, 2.89], [8.51, 11.34, 1.31], [11.06, 5.99, 9.97], [0.76, 5.04, 7.8], [2.13, 13.9, 9.36], [6.56, 13.12, 7.07], [1.96, 1.75, 12.28], [10.22, 0.49, 6.76], [10.88, 4.24, 7.15], [12.53, 9.65, 7.5], [8.8, 10.88, 5.32], [6.6, 9.48, 8.45], [4.89, 10.54, 14.12], [8.9, 4.61, 0.77], [12.51, 2.3, 12.61], [8.08, 6.28, 4.3], [2.14, 12.45, 13.2], [14.33, 7.3, 2.8], [9.42, 7.7, 7.06], [5.51, 11.42, 3.51], [9.78, 11.42, 8.98], [3.95, 0.11, 5.05], [1.62, 0.4, 4.73], [0.15, 0.34, 0.87], [13.87, 10.9, 4.15], [5.37, 7.91, 11.81], [4.16, 0.3, 1.16], [13.18, 2.09, 5.32], [5.01, 2.31, 9.13], [5.96, 6.89, 3.48], [7.41, 5.25, 8.73]], "Si": [[9.57, 5.74, 8.26], [0.89, 6.66, 13.17], [5.39, 4.5, 12.66], [7.28, 5.96, 14.31], [2.17, 13.67, 0.69], [6.55, 9.23, 13.26]]}}, "density": {"method": "The volume that VASP's r²SCAN+rVV10 gave after the learned potential's quench.", "known_error": "It was about 4% under the measured density in 32 chalcogenide glasses and films.", "g_per_cm3": 4.11}, "thermal_conductivity": {"method": "Calculated by the harmonic theory of Allen and Feldman, in r²SCAN+rVV10 without spin, by our plane-wave PAW DFT code. That relaxed the cell's atoms again at its volume, to 0.003 eV/Å, and found its force constants by perturbation theory, at 300 eV and Γ. They were interpolated to 4×4×4 wavevectors, with the long-ranged forces of the Born charges. A mode's diffusivity sums its couplings to the others by the heat flux, and we gave that sum's delta function a Gaussian's standard deviation of 0.42 meV, which is four spacings of the lower half of the modes. The modes have Bose–Einstein statistics, and the structure is frozen at every temperature. Anharmonicity, the long free paths of sound waves, any electrons' heat and a film's interfaces are left out.", "known_error": "It usually reads low, and it failed its check on changes. For about 35 chalcogenide glasses and films at room temperature, it gave a median of about 0.75 of the measured value, and 0.6 to 1.15 for eight in ten. Most bulk selenides read about 0.7, as did Ge₂Sb₂Te₅, the best-measured film, while one laboratory's films and two Te-rich glasses mostly read high. It followed the changes among bulk Ge–Ga–Se glasses, but among like tellurides it did worse than assuming none. Other temperatures are unchecked, and many such glasses soften or crystallise below 600 K.", "at_300_k_w_per_m_k": 0.136, "along_x_y_and_z_at_300_k_w_per_m_k": [0.14, 0.117, 0.15], "by_temperature_w_per_m_k": {"100 K": 0.12, "150 K": 0.129, "200 K": 0.132, "250 K": 0.134, "300 K": 0.136, "400 K": 0.137, "500 K": 0.137, "600 K": 0.138}}, "dielectric_response": {"method": "Perturbation theory in r²SCAN+rVV10 by our DFT code, on one shifted k-point, with the ions' part from the harmonic modes at Γ. One soft mode can dominate that part in a cell.", "known_error": "These weren't checked against measurements, and defect levels in a quenched cell's gap can inflate them. In 99 chalcogenide cells the electronic constant was a median 6% above that of a method in VASP, and the static one 9%.", "electronic_dielectric_constant": 6.01, "static_dielectric_constant": 8.56, "mean_born_charges_e": {"Ge": 2.36, "Se": -0.96, "Si": 2.33}}, "run_times": ["r²SCAN+rVV10 relaxation, perturbation theory with a field and Allen–Feldman sums in our DFT code (100 atoms): 946 s on 16 vCPUs (AMD EPYC)."]}